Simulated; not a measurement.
{"formula": "BiOS", "space_group": "I4/mmm", "property": "phonon spectrum", "method": {"name": "harmonic phonons by finite displacements in r²SCAN+rVV10", "program": "Our DFT code for the forces and phonopy 4.13 for the interpolation, with our own scripts for the force constants and sums", "known_error": "In our tests of r²SCAN, 11 of 136 crystals with a measured structure had an imaginary mode, and in 7 crystals whose lowest mode was at 20i to 73i cm⁻¹, VASP's lay within 9 cm⁻¹ of it."}, "notes": ["The force constants are from frozen waves at 10 distinct wavevectors, on a superlattice that is at least 11 Å across.", "The LO–TO splitting is from Born charges and ε∞ found by perturbation theory in our DFT code with r²SCAN.", "The zone's boundary is listed only where a wave doubles the cell.", "The dispersion's lines are in the reciprocal axes of the conventional cell, and run from Γ up to the wave that doubles the primitive cell. A point with * is interpolated, which is least sure for the lowest branches, and can make a real mode imaginary. At ζ = 0 the longitudinal modes have their shift for that direction.", "A negative frequency is an imaginary one.", "Wavevectors q are in the reciprocal axes of the conventional cell.", "The vibrations are calculated without spin–orbit coupling, which can shift them with such heavy atoms.", "The remaining notes are on the crystal's structure and ground state.", "Without spin–orbit coupling, the gap in r²SCAN+rVV10 of a compound of Pb, Bi or Po can be far wider than the real one, as it is in PbTe and Bi₂Te₃.", "With spin–orbit coupling a gap in r²SCAN+rVV10 is usually too narrow, so it needn't be nearer the real one than the gap without."], "caution": "Some of these results are doubtful; see the notes after them.", "values": {"has_imaginary_modes": true, "most_imaginary_frequency_cm-1": -14, "most_imaginary_at": "q = (0, 0, 1)", "highest_frequency_cm-1": 532, "optical_frequencies_at_gamma_cm-1": [58, 58, 98, 98, 127, 127, 137, 156, 254, 254, 366, 422, 422, 427, 520], "frequencies_at_zone_boundary_cm-1": {"q = (0, 0, 1)": [-14, -14, 61, 61, 62, 113, 113, 142, 147, 147, 173, 247, 247, 359, 423, 423, 497, 532], "q = (1/2, 0, 1/2)": [59, 64, 71, 72, 130, 140, 143, 148, 152, 156, 173, 350, 352, 358, 364, 391, 396, 514], "q = (1/2, 1/2, 0)": [68, 68, 87, 96, 134, 136, 140, 142, 154, 172, 215, 218, 221, 312, 321, 462, 473, 516]}, "dispersion_cm-1": {"(ζ, 0, 0)": {"ζ = 0": [0, 0, 0, 58, 58, 98, 127, 127, 137, 156, 176, 254, 366, 400, 422, 422, 427, 520], "ζ = 1/4*": [29, 45, 60, 84, 102, 121, 127, 141, 144, 165, 171, 288, 343, 392, 406, 409, 414, 517], "ζ = 1/2": [59, 64, 67, 76, 129, 139, 141, 152, 155, 156, 170, 348, 353, 360, 362, 389, 398, 514], "ζ = 3/4*": [33, 50, 64, 66, 120, 133, 133, 136, 139, 152, 171, 276, 324, 375, 406, 413, 428, 518], "ζ = 1": [-14, -14, 61, 61, 62, 113, 113, 142, 147, 147, 173, 247, 247, 359, 423, 423, 497, 532]}, "(ζ, ζ, 0)": {"ζ = 0": [0, 0, 0, 58, 58, 98, 127, 127, 137, 156, 176, 254, 366, 400, 422, 422, 427, 520], "ζ = 1/24*": [-7, 10, 24, 60, 61, 98, 126, 128, 141, 155, 176, 253, 365, 401, 421, 421, 426, 520], "ζ = 1/8*": [16, 30, 67, 72, 76, 100, 124, 138, 148, 160, 171, 247, 361, 406, 408, 412, 428, 518], "ζ = 1/4": [49, 53, 84, 97, 106, 107, 131, 148, 159, 162, 176, 235, 347, 360, 360, 438, 445, 515], "ζ = 3/8*": [65, 65, 85, 95, 127, 127, 137, 146, 164, 169, 187, 226, 282, 324, 325, 459, 463, 515], "ζ = 1/2": [68, 68, 87, 96, 134, 136, 140, 142, 154, 172, 215, 218, 221, 312, 321, 462, 473, 516]}, "(0, 0, ζ)": {"ζ = 0": [0, 0, 0, 58, 58, 98, 98, 127, 127, 156, 167, 254, 254, 366, 422, 422, 510, 520], "ζ = 1/4*": [-4, -4, 23, 59, 59, 99, 99, 130, 130, 154, 168, 253, 253, 365, 422, 422, 507, 523], "ζ = 1/2": [-9, -9, 43, 60, 60, 105, 105, 138, 138, 149, 170, 251, 251, 362, 422, 422, 502, 527], "ζ = 3/4*": [-13, -13, 57, 60, 60, 110, 110, 144, 144, 144, 172, 248, 248, 360, 423, 423, 498, 531], "ζ = 1": [-14, -14, 61, 61, 62, 113, 113, 142, 147, 147, 173, 247, 247, 359, 423, 423, 497, 532]}}, "density_of_states": {"bin_width_cm-1": 40, "percent_of_modes": [2, 15, 9, 27, 8, 2, 3, 3, 9, 5, 7, 4, 5, 0], "percent_imaginary": 0.1}, "mean_frequency_cm-1": null, "zero_point_energy_meV_per_atom": null, "vibrational_entropy_J_per_K_mol_atoms": null, "isochoric_heat_capacity_J_per_K_mol_atoms": null}, "structure": {"cell": {"a": 3.915, "c": 14.578}, "sites": [["Bi", "4e", 0, 0, 0.1629], ["O", "4d", 0, 0.5, 0.25], ["S", "4e", 0, 0, 0.4291]], "relaxed_in": "r²SCAN+rVV10", "starting_structure": "a calculated one from the Alexandria database"}, "ground_state": {"method": "r²SCAN+rVV10", "program": "our DFT code", "energy_above_hull_meV_per_atom": 81, "magnetic_order": "none"}, "notes_on_the_results": {"notes": ["There are imaginary modes at 2 of the 10 wavevectors that were calculated. The lowest calculated mode is 14i cm⁻¹ at the zone-boundary point q = (0, 0, 1). It has 89% of its kinetic energy on Bi, and moves the atoms mostly perpendicular to c. Bi moves furthest. So the crystal would probably distort at 0 K, unless zero-point motion prevents it. Heat can make such a structure stable, which harmonic phonons can't show.", "The optical frequencies at Γ are without the shift of the longitudinal modes, which takes none above the highest.", "The sums over the modes don't count as values, since they need every mode to be real. With every imaginary mode, which is 0.1% of all, taken as a real one of the same size, the sums over the zone give a mean frequency of 220 cm⁻¹, a zero-point energy of 40.9 meV per atom, and at 298 K an entropy of 31.1 and a heat capacity of 22.1 J/(K·mol of atoms)."]}, "run_times": {"this_property": ["Our DFT code, r²SCAN+rVV10 single point (6 atoms, 512 k-points): 10 s on 4 vCPUs (AMD EPYC).", "Our DFT code, r²SCAN+rVV10 single point, 9 runs: from 9 s (6 atoms, 512 k-points) to 26 s (12 atoms, 256 k-points) on 16 vCPUs, summing to 2.1 min.", "Our DFT code, r²SCAN+rVV10 single point, 30 runs: from 15 s (12 atoms, 256 k-points) to 1.9 min (24 atoms, 128 k-points) on 16 vCPUs (Intel Xeon), summing to 25 min.", "Our DFT code, r²SCAN DFPT permittivity and Born charges with their ground state (6 atoms, 243 k-points, 1,125-point k-mesh for the density and further k-points of its own for the field's response): 30 s on 16 vCPUs (AMD EPYC).", "phonopy, phonon spectrum and thermal properties from given force constants (6 atoms): 2 s on 4 vCPUs (AMD EPYC).", "phonopy, phonon density of states from given force constants (6 atoms): 1 s on 4 vCPUs (AMD EPYC).", "phonopy, phonon dispersion from given force constants (6 atoms): 1 s on 4 vCPUs (AMD EPYC).", "Together these used 7.5 vCPU-hours."]}}